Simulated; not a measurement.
{"formula": "CrCo14Ni", "space_group": "P4/mmm", "property": "orbital make-up of the electronic states", "method": {"name": "r²SCAN, with Löwdin's projections of the states", "program": "our DFT code", "known_error": "In our tests on 61 crystals, our DFT code and VASP agreed within 0.05 eV on a centre and 1 point on a share nine times in ten, but another choice of orbitals often changes a share by 10 to 60% of itself, and typically moves a centre by 0.1 eV, or by 0.3 for an early metal's d and 0.7 for a metal's p."}, "notes": ["Our DFT code projects the states on free atoms' orbitals, made orthogonal by Löwdin's method, and our own script averages over energy, so counts and shares are approximate.", "A shell's centre is the mean energy of the middle 80% of its filled states, over all its element's atoms, and its marks are the means around their 10% and 90% points. Its count includes its share of the bonds, so a formally empty shell has one too.", "Energies are from the Fermi level, and states are counted down to −12 eV, or −17 for Cr 3d. A shell may have gaps between its marks, so its centre is a mean and needn't be a level. Weight in a distant band can pull a mark far out, and the centre too.", "Densities of states are of both spins, and are converged to about 5%, except beside narrow peaks and in dips. Those at the Fermi level are averaged over about 0.1 eV, so beside a steep edge they take in its tail.", "The rest of the states lies in shells that aren't named, such as most elements' outer s, or in no orbital, as between the atoms. Most metals' empty p shells aren't projected on, so their neighbours' counts and shares take in part of that weight.", "The remaining notes are on the crystal's structure and ground state.", "r²SCAN puts the magnetic metals Cr, Fe and Co too low in energy beside many of their compounds, so one that has been made can seem unstable, most of all where that element is among its competing phases.", "r²SCAN can give a metal moments that are too large, or that the real one lacks, and can choose the wrong order."], "values": {"filled_shells": {"Cr 3d": {"electrons_per_atom": 5.0, "centre_eV": -3.03, "lower_mark_eV": -5.0, "upper_mark_eV": -0.7}, "Co 3d": {"electrons_per_atom": 7.8, "centre_eV": -2.97, "lower_mark_eV": -5.0, "upper_mark_eV": -1.0}, "Ni 3d": {"electrons_per_atom": 8.8, "centre_eV": -2.38, "lower_mark_eV": -4.4, "upper_mark_eV": -0.8}}, "states_at_the_fermi_level_per_eV_per_atom": 0.69, "mean_states_per_eV_per_atom_in_ranges_from_the_fermi_level": {"−1.5 to 0 eV": 0.99, "−0.3 to 0 eV": 0.71, "0 to 0.3 eV": 0.9, "0 to 1.5 eV": 1.23}, "shares_at_the_fermi_level_percent": {"Co 3d": 78, "Cr 3d": 6, "Ni 3d": 5, "the rest": 11}, "states_at_the_fermi_level_per_eV_per_atom_of_its_element": {"Cr 3d": 0.64, "Co 3d": 0.61, "Ni 3d": 0.6}}, "structure": {"cell": {"a": 4.976, "c": 7.058}, "sites": [["Cr", "1a", 0, 0, 0], ["Co", "1b", 0, 0, 0.5], ["Co", "1d", 0.5, 0.5, 0.5], ["Co", "2e", 0, 0.5, 0.5], ["Co", "2f", 0, 0.5, 0], ["Co", "8r", 0.2521, 0.2521, 0.2529], ["Ni", "1c", 0.5, 0.5, 0]], "relaxed_in": "r²SCAN", "starting_structure": "a calculated one from the Alexandria database"}, "ground_state": {"method": "r²SCAN", "program": "our DFT code", "energy_above_hull_meV_per_atom": 67, "magnetic_order": "ferrimagnetic"}, "notes_on_the_results": {"notes": ["Within 1.5 eV of the Fermi level the density of states, per eV and atom and averaged over about 0.1 eV, is highest (1.75) at the lower end of that range. Within 1.5 eV of the Fermi level it is lowest (0.69) at −0.05 eV."]}, "run_times": {"this_property": ["Our DFT code, r²SCAN single point with density of states (16 atoms, 245 k-points, 1,690-point k-mesh for the density of states, spin-polarised): 91 s on 16 vCPUs (Intel Xeon)."]}}